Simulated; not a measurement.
{"formula": "Cs2MgInSb2", "space_group": "Ibam", "property": "optical response and colour of a metal", "method": {"name": "r²SCAN+rVV10", "program": "dft", "known_error": "In our tests on 21 metals, its reflectance near 633 nm missed the measured one by 4 percentage points in the median, but by 19 to 28 in copper, TiN and AuAl₂, and in an earlier test by 38 in VN."}, "notes": ["The spectrum is that of independent particles, without local fields or spin–orbit coupling. The free electrons' damping isn't calculated, but taken as 0.1 eV. The transitions between bands are smeared by 0.1 eV, and their lifetimes, which would smooth peaks and dips, are left out.", "A reflectance is a flat surface's at normal incidence, and the colour is that of its mirror reflection in daylight. They and ε are means over polarisations. The film is free-standing and has that mean ε, and the sunlight is AM1.5G. The sphere is far smaller than the wavelength, and a value for a range is a mean over photon energy. The dip is the lowest clear local minimum from 390 to 750 nm, and its place is only rough.", "The lowest plasmon is taken as the first energy at which ε₁ rises through zero with an ε₂ under 2, or under 5 if that zero is sharp. The strongest peak of energy loss can lie far higher."], "values": {"unscreened_plasma_energy_of_free_electrons_eV": 2.21, "least_unscreened_plasma_energy_over_polarisations_eV": 0.11, "polarisation_of_plasmon_and_onset": "along c", "lowest_plasmon_eV": 0.82, "interband_onset_eV": 1.01, "width_of_clear_window_above_plasmon_eV": 0.19, "reflectance_percent": {"450 nm": 32, "550 nm": 34, "633 nm": 38, "650 nm": 37}, "permittivity_at_633_nm": {"ε1": 9.5, "ε2": 11}, "dip_in_reflectance": {"wavelength_nm": 500, "reflectance_percent": 29}, "interband_ε2": {"0.5 eV": 0.02, "0.75 eV": 0.07, "1 eV": 0.62, "1.25 eV": 7.2, "1.5 eV": 8.4, "2 eV": 12, "3 eV": 8.9, "5 eV": 6.0}, "colour_CIELAB": {"L*": 66, "a*": 6, "b*": 4, "C*": 8}, "sunlight_absorbed_by_an_opaque_piece_percent": 65, "daylight_through_a_10_nm_film_percent": 44, "width_of_hyperbolic_range_eV": 0.46, "absorption_of_a_small_sphere_in_water_um2_per_um3": {"400 to 700 nm": 12, "700 to 1350 nm": 3.4}, "mean_interband_ε2_from_800_to_2500_nm": 3.1}, "structure": {"cell": {"a": 7.242, "b": 17.13, "c": 7.262}, "sites": [["Cs", "8j", 0.238, 0.3258, 0], ["Mg", "4a", 0, 0, 0.25], ["In", "4b", 0.5, 0, 0.25], ["Sb", "8j", 0.236, 0.0908, 0]], "relaxed_in": "r²SCAN+rVV10", "starting_structure": "a calculated one from the Alexandria database"}, "ground_state": {"method": "r²SCAN+rVV10", "program": "dft", "energy_above_hull_meV_per_atom": 59, "magnetic_order": "none"}, "notes_on_the_results": {"notes": ["The free electrons' plasma energy is 2.21 eV (2.3 along a, 0.1 along b and 3.0 along c). The plasmon is given for light polarised along c, where the crystal conducts best. With the transitions between bands, the lowest plasmon lies at 0.82 eV, where that polarisation's ε₁ rises through zero and ε₂, with the free electrons' part, is 1.8. By axis, the lowest plasmons are: 0.62 eV along a, none under 8 eV along b and 0.82 eV along c.", "Up to 8 eV, the mean ε₂ of the transitions between bands has local peaks of 12 at 2.0 eV and 14 at 3.4 eV. For light polarised along c, the ε₂ of the transitions between bands first reaches 1 at 1.01 eV. It stays under 1 from the plasmon up to 1.01 eV, which is a clear window of 0.19 eV.", "At 633 nm, depending on the polarisation, it reflects 39% along a, 35% along b and 41% along c, a contrast of 6 points.", "Between 0.5 and 5 eV, a small sphere of it in water absorbs with its most prominent peak at 0.74 eV, where its cross-section for each volume is 12 μm² per μm³ and ε is −3.4 + 2.3i for the polarisation that absorbs most. By 5 eV that cross-section has risen further, to 87. The sphere's plasmon needs ε₁ near −3.5 and a small ε₂.", "From 0.3 eV, the lowest energy that is looked at, to 0.76 eV the crystal is hyperbolic: ε₁ is negative for one polarisation and positive for another, and in both larger in size than ε₂. The loss matters least at 0.49 eV, where ε is −8.5 + 4.5i along a, 9.2 + 0.06i along b and −25 + 7.5i along c. Its upper end is set by the negative ε₁, and just beyond it ε is −2.0 + 2.0i along c."]}, "run_times": {"this_property": ["r²SCAN+rVV10 single point with independent-particle optics (12 atoms, 147 k-points, 191 bands, k·p interpolation between the k-points): 53 s on 16 vCPUs (Intel Xeon)."]}}